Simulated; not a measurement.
{"formula": "Cs7Fe4S8", "space_group": "Cc", "property": "orbital make-up of the electronic states", "method": {"name": "r²SCAN+rVV10, with Löwdin's projections of the states", "program": "our DFT code", "known_error": "In our tests on 61 crystals, our DFT code and VASP agreed within 0.05 eV on a centre and 1 point on a share nine times in ten, but another choice of orbitals often changes a share by 10 to 60% of itself, and typically moves a centre by 0.1 eV, or by 0.3 for an early metal's d and 0.7 for a metal's p."}, "notes": ["Our DFT code projects the states on free atoms' orbitals, made orthogonal by Löwdin's method, and our own script averages over energy, so counts and shares are approximate.", "A shell's centre is the mean energy of the middle 80% of its filled states, over all its element's atoms, and its marks are the means around their 10% and 90% points. Its count includes its share of the bonds, so a formally empty shell has one too.", "Energies are from the valence-band top, and states are counted down to −12 eV, or −17 for Cs 5p and S 3p. A shell may have gaps between its marks, so its centre is a mean and needn't be a level. Weight in a distant band can pull a mark far out, and the centre too.", "The shares of the highest filled and the lowest empty state are means over any states that are degenerate with them. Those within 0.3 eV can differ, since a flatter band nearby can outweigh that state.", "The rest of the states lies in shells that aren't named, such as most elements' outer s, or in no orbital, as between the atoms. Most metals' empty p shells aren't projected on, so their neighbours' counts and shares take in part of that weight.", "The empty d shell of Cs isn't projected on, so the other atoms' shares take in part of that weight.", "These states are calculated without spin–orbit coupling, which would split Cs 5p.", "The remaining notes are on the crystal's structure and ground state.", "r²SCAN's large moments can open a gap in a chalcogenide or pnictide of Fe, Co or Ni that is really a metal, as FeSe is, though a real gap may also be over twice as wide.", "r²SCAN+rVV10 can choose the wrong magnetic order, or give one to a crystal that really has none.", "r²SCAN puts the magnetic metals Cr, Fe and Co too low in energy beside many of their compounds, so this crystal's energy above the hull may be too high."], "caution": "The crystal's structure or ground state is in some doubt; see the notes after the results.", "values": {"filled_shells": {"Cs 5p": {"electrons_per_atom": 6.0, "centre_eV": -8.98, "lower_mark_eV": -9.4, "upper_mark_eV": -8.6}, "Fe 3d": {"electrons_per_atom": 6.4, "centre_eV": -3.19, "lower_mark_eV": -5.2, "upper_mark_eV": -0.5}, "S 3p": {"electrons_per_atom": 5.1, "centre_eV": -2.61, "lower_mark_eV": -5.0, "upper_mark_eV": -0.9}}, "shares_within_0.3_eV_of_the_valence_band_top_percent": {"Fe 3d": 64, "S 3p": 30, "the rest": 6}, "shares_within_0.3_eV_of_the_conduction_band_bottom_percent": {"Fe 3d": 72, "S 3p": 22, "the rest": 6}, "shares_of_the_highest_filled_state_percent": {"Fe 3d": 81, "S 3p": 14, "the rest": 5}, "shares_of_the_lowest_empty_state_percent": {"Fe 3d": 75, "S 3p": 19, "the rest": 6}, "other_spins_edge_below_the_valence_band_top_eV": 0.19, "other_spins_edge_above_the_conduction_band_bottom_eV": 0.51, "top_and_bottom_have_opposite_spins": true}, "structure": {"cell": {"a": 18.727, "b": 8.528, "c": 16.646, "beta": 117.3}, "sites": [["Cs", "4a", 0, 0.2264, 0], ["Cs", "4a", 0.0097, 0.228, 0.2355], ["Cs", "4a", 0.0116, 0.2546, 0.4739], ["Cs", "4a", 0.2466, 0.243, 0.0972], ["Cs", "4a", 0.2548, 0.2454, 0.3483], ["Cs", "4a", 0.2719, 0.2445, 0.6268], ["Cs", "4a", 0.2778, 0.2617, 0.8783], ["Fe", "4a", 0.0654, 0.1562, 0.7078], ["Fe", "4a", 0.0734, 0.3873, 0.8312], ["Fe", "4a", 0.453, 0.1276, 0.151], ["Fe", "4a", 0.4537, 0.3443, 0.2613], ["S", "4a", 0.0902, 0.4226, 0.7041], ["S", "4a", 0.0913, 0.1248, 0.8587], ["S", "4a", 0.1435, 0.0033, 0.6706], ["S", "4a", 0.1523, 0.4628, 0.4417], ["S", "4a", 0.3729, 0.0253, 0.5351], ["S", "4a", 0.378, 0.4995, 0.3009], ["S", "4a", 0.4277, 0.395, 0.1104], ["S", "4a", 0.4382, 0.078, 0.2817]], "relaxed_in": "r²SCAN+rVV10", "starting_structure": "a calculated one from the Materials Project"}, "ground_state": {"method": "r²SCAN+rVV10", "program": "our DFT code", "energy_above_hull_meV_per_atom": 4, "magnetic_order": "ferrimagnetic", "kind_of_order_is_decided_in_this_method": false}, "notes_on_the_results": {"notes": ["The highest energy at which Cs 5p holds most of the states is −8.47 eV, and the next band begins 2.60 eV above that.", "The remaining notes are on the crystal's structure and ground state.", "The crystal's relaxation began in space group C2/c with 38 atoms in the primitive cell, and didn't keep that symmetry.", "The magnetic order is undecided, since the lowest states are too close to rank with confidence."]}, "run_times": {"this_property": ["Our DFT code, r²SCAN+rVV10 single point with density of states (38 atoms, 4×4×4 k-mesh, 8×8×8 k-mesh for the density of states, spin-polarised): 35 min on 16 vCPUs (AMD EPYC)."]}}